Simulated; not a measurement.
{"formula": "FeNi2InC", "space_group": "P4/mmm", "property": "magnetocrystalline anisotropy and orbital moments", "method": {"name": "r²SCAN with spin–orbit coupling, in the projected form, by second variation, summed by tetrahedra", "program": "dft", "known_error": "On 20 ferromagnetic metals in our tests, given their measured structures and orders, it had the measured easy direction for 16 and the anisotropy constant within a factor of two for 10, but another order can reverse its sign. r²SCAN has no unique form for spins that can tilt. On 60 random magnets with small cells, in the DFT code but with smearing, older PAW data and coarser k-meshes, the spin–orbit part in its multicollinear form, which we trust less, differed from the projected form's by a median of 21%, and had the other sign for 6. In the projected form, second variation came within 10% of self-consistent runs for 56 of the 58 of those that had both."}, "notes": ["The anisotropy is for 0 K, and includes the dipolar energy. We haven't tested the orbital moments against measurements.", "The remaining notes are on the crystal's structure and ground state.", "r²SCAN puts the magnetic metals Cr, Fe and Co too low in energy beside many of their compounds, so one that has been made can seem unstable, most of all where that element is among its competing phases.", "r²SCAN can give a metal moments that are too large, or that the real one lacks, and can choose the wrong order."], "structure": {"cell": {"a": 3.871, "c": 3.86}, "sites": [["Fe", "1a", 0, 0, 0], ["Ni", "2e", 0, 0.5, 0.5], ["In", "1c", 0.5, 0.5, 0], ["C", "1b", 0, 0, 0.5]], "relaxed_in": "r²SCAN", "starting_structure": "a calculated one from the Alexandria database"}, "values": {"anisotropy_constant_MJ_per_m3": 0.36, "anisotropy_energy_meV_per_magnetic_atom": 0.13, "easy_axis": "a", "direction_is_clear_of_the_k_point_error": true, "orbital_moments_μB": {"spins along a": {"Fe": 0.018}, "spins along b": {"Fe": 0.021}}}, "ground_state": {"method": "r²SCAN", "program": "dft", "energy_above_hull_meV_per_atom": 131, "magnetic_order": "antiferromagnetic"}, "notes_on_the_results": {"notes": ["In the calculated order, spins are opposed in 2/3 of the Fe–Fe pairs at 3.87 Å and in 2/3 at 5.47 Å. The real crystal's pattern can be another.", "Spin–orbit coupling is added to the collinear state by second variation. In r²SCAN the spin moments within atomic spheres are Fe ±2.10 μB.", "The easiest direction is a. Spins along b cost 0.129 meV per magnetic atom more, and along c, the hardest, 0.129. The barrier between the first two is K = 0.358 MJ/m³, to within about 0.010 from the k-points and how they are summed. The order has less symmetry than the crystal, and this is for the domain whose spins are reversed by the shortest step along b and kept by that along a.", "In meV per magnetic atom, the energy along b less that along a is made of +0.106 from spin–orbit coupling in second variation with smearing, +0.007 from removing the smearing and +0.016 from the dipolar fields between the atoms (without a sample's shape). Half the change in each element's spin–orbit energy is Fe −0.050, Ni +0.144, In +0.013, C +0.001. That splits what two elements cause together equally between them, and would add up to the first part if second order were exact.", "Orbital moments are means over a site's atoms, projected on orthogonalised (Löwdin) atomic orbitals, in second variation, and positive where parallel to the atom's spin.", "The dipolar part is summed over the spin density of the run without spin–orbit coupling. It leaves out each atom's field on itself, taking an atom to be all the points that lie nearest to it. With touching spheres as the atoms, it would be +0.018 meV per magnetic atom, in place of +0.016.", "In its projected form, r²SCAN sees the spin density only along the direction that is being tested, so a tilt of the spins away from that direction has no exchange field.", "The finest k-mesh has 3,456 points. The directions' energies are summed on it by tetrahedra, which have no smearing but converge more slowly with the k-mesh. The density, the spin and orbital moments and the elements' shares have a Gaussian smearing of 0.1 eV. The PAW data and the cutoff, of 561 eV, are the defaults of the DFT code."]}, "run_times": {"this_property": ["r²SCAN single point (10 atoms, 432 k-points, spin-polarised): 27 s on 4 vCPUs (Intel Xeon).", "NumPy and SciPy, dipolar sum over the spin density: 4 s on 4 vCPUs (Intel Xeon).", "r²SCAN single point with force-theorem magnetic anisotropy, continued from the converged state (10 atoms, 432 k-points, 3,456-point k-mesh for the non-self-consistent bands, spin-polarised): 4.8 min on 4 vCPUs (Intel Xeon).", "Together these used 21 vCPU-minutes."]}}